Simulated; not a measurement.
{"formula": "Li3Y(BO3)2", "space_group": "P2_1/c", "property": "Bader charges", "method": {"name": "r²SCAN, with Bader's analysis of the density", "program": "our DFT code", "known_error": "In our tests on over 100 crystals, our DFT code's and VASP's mean charges of an element differed by 0.01 e in the median, and by about 0.3 e at most, in perchlorates, where our DFT code's match a calculation with all the electrons."}, "notes": ["A Bader charge is not an oxidation state: in a salt it's usually smaller, and in an alloy it also counts how the atoms share the space.", "Our own script averages the atoms' charges, and gives any maximum of the density on a bond between two like atoms of a non-metal or metalloid to those atoms.", "The remaining notes are on the crystal's structure and ground state.", "The gap in r²SCAN is typically 20 to 30% too narrow, by our tests."], "values": {"mean_charges_e": {"Li": 0.9, "Y": 2.28, "B": 2.41, "O": -1.63}, "mean_basin_volumes_Å3": {"Li": 3.0, "Y": 12.2, "B": 1.6, "O": 16.4}}, "structure": {"cell": {"a": 8.618, "b": 6.38, "c": 9.989, "beta": 116.78}, "sites": [["Li", "4e", 0.1027, 0.2452, 0.4791], ["Li", "4e", 0.2065, 0.56, 0.1666], ["Li", "4e", 0.3356, 0.7209, 0.5403], ["Y", "4e", 0.3186, 0.0268, 0.3008], ["B", "4e", 0.0401, 0.6621, 0.8208], ["B", "4e", 0.4457, 0.1708, 0.1075], ["O", "4e", 0.0927, 0.7084, 0.7119], ["O", "4e", 0.121, 0.2107, 0.6921], ["O", "4e", 0.1629, 0.5573, 0.9467], ["O", "4e", 0.2941, 0.0612, 0.0604], ["O", "4e", 0.4431, 0.6781, 0.2405], ["O", "4e", 0.4889, 0.2123, 0.5142]], "relaxed_in": "r²SCAN", "starting_structure": "a calculated one from the Materials Cloud three-dimensional crystals database, as copied in the data set Massive Atomic Diversity"}, "ground_state": {"method": "r²SCAN", "program": "our DFT code", "energy_above_hull_meV_per_atom": 0, "magnetic_order": "none"}, "run_times": {"this_property": ["Our DFT code, r²SCAN single point with Bader charges (48 atoms, 84 k-points): 54 s on 16 vCPUs (AMD EPYC)."]}}